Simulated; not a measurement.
{"formula": "CaPt2Au10", "space_group": "Fmmm", "property": "Bader charges", "method": {"name": "r²SCAN, with Bader's analysis of the density", "program": "our DFT code", "known_error": "In our tests on over 100 crystals, our DFT code's and VASP's mean charges of an element differed by 0.01 e in the median, and by about 0.3 e at most, in perchlorates, where our DFT code's match a calculation with all the electrons."}, "notes": ["A Bader charge is not an oxidation state: in a salt it's usually smaller, and in an alloy it also counts how the atoms share the space.", "Our own script averages the atoms' charges, and gives any maximum of the density on a bond between two like atoms of a non-metal or metalloid to those atoms.", "Electrons between the atoms, as in an electride, count as an atom's unless the density has a maximum there.", "The values leave out spin–orbit coupling."], "structure": {"cell": {"a": 5.738, "b": 13.019, "c": 13.085}, "sites": [["Ca", "4a", 0, 0, 0], ["Pt", "8d", 0.25, 0, 0.25], ["Au", "8e", 0.25, 0.25, 0], ["Au", "16m", 0, 0.1086, 0.3901], ["Au", "16m", 0, 0.1667, 0.1708]], "relaxed_in": "r²SCAN", "starting_structure": "a calculated one from the Alexandria database"}, "values": {"mean_charges_e": {"Ca": 1.55, "Pt": -0.19, "Au": -0.12}, "mean_basin_volumes_Å3": {"Ca": 13.9, "Pt": 17.8, "Au": 19.5}}, "ground_state": {"method": "r²SCAN", "program": "our DFT code", "energy_above_hull_meV_per_atom": 38, "magnetic_order": "none"}, "run_times": {"this_property": ["Our DFT code, r²SCAN single point with Bader charges (13 atoms, 360 k-points): 36 s on 16 vCPUs (Intel Xeon)."]}}